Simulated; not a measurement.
{"formula": "Sc4C2Se", "space_group": "Cmcm", "property": "relaxed structure and formation energy", "method": {"name": "r²SCAN", "program": "dft", "known_error": "On alloys and other crystals with few anions or none in our tests, it missed measured formation enthalpies by 0.05 eV per atom and volumes by 1.5% on average. Its competing phases and elements may have used any of our builds. Put on one zero, their energies agreed within 0.13 meV per atom in nine of ten, but about one magnetic run in fifty ended in another state."}, "notes": ["A learned potential took the relaxation's first steps, and DFT finished it. No distortion of lower symmetry was looked for, except any that an order of spins or orbitals brings, so the crystal may be unstable against one.", "The hull is built from a list of measured and predicted phases of these elements, in the same method. Most of those were relaxed by a learned potential and then loosely by DFT, which in a few left the potential's cell as it was.", "In our tests the cohesive energies of 22 transition metals missed by 0.4 eV per atom on average, and a compound carries its elements' errors in proportion.", "The states at the Fermi level are averaged over about 0.1 eV.", "A label such as Sc1 counts that element's sites, in the structure's order.", "The formation energy is relative to hcp Sc (ferromagnetic in r²SCAN, unlike the real metal; the moments lower that metal by about 40 meV per Sc atom), graphite and trigonal Se.", "Our list of phases has no other structure of this formula, so none was compared."], "caution": "Some of these results are doubtful; see the notes after them.", "structure": {"cell": {"a": 3.461, "b": 11.291, "c": 11.551}, "sites": [["Sc", "4a", 0, 0, 0], ["Sc", "4c", 0, 0.4271, 0.25], ["Sc", "8f", 0, 0.2582, 0.6051], ["C", "8f", 0, 0.3657, 0.0612], ["Se", "4c", 0, 0.1092, 0.25]], "relaxed_in": "r²SCAN", "before_relaxation": {"source": "a calculated one from the Alexandria database", "space_group": "Cmcm", "cell": {"a": 3.47, "b": 11.283, "c": 11.614}, "sites": [["Sc", "4a", 0, 0, 0], ["Sc", "4c", 0, 0.4257, 0.25], ["Sc", "8f", 0, 0.2588, 0.6049], ["C", "8f", 0, 0.366, 0.0605], ["Se", "4c", 0, 0.1098, 0.25]]}}, "values": {"formation_energy_eV_per_atom": -1.027, "energy_above_hull_meV_per_atom": 24, "cohesive_energy_eV_per_atom": 5.87, "band_gap_eV": 0.0, "states_at_fermi_level_per_eV_per_atom": 0.37, "unenhanced_sommerfeld_coefficient_mJ_per_K2_per_mol_of_atoms": 0.86, "density_g_per_cm3": 4.16, "volume_Å3_per_atom": 16.12, "magnetic_order": "antiferromagnetic", "kind_of_order_is_decided_in_this_method": true, "net_moment_μB_per_formula_unit": 0.0, "dimensions_of_bonding": 3, "is_polar": false, "nearest_neighbours_Å": {"Sc–C": 2.27, "Sc–Se": 2.69}, "neighbours": {"Sc1": "4 C at 2.41 Å, 2 Se at 3.14 Å and 12 Sc at 3.16 to 3.47 Å [ScC₄Se₂ octahedron]", "Sc2": "2 C at 2.29 Å (145° apart), 2 Se at 2.69 Å and 10 Sc (4 at 3.19, 2 at 3.46 and 4 at 3.47 Å) [1 more Se at 3.59 Å]", "Sc3": "3 C (1 at 2.27 and 2 at 2.28 Å), 2 Se at 2.84 Å and 10 Sc at 2.99 to 3.46 Å", "C": "6 Sc at 2.27 to 2.41 Å", "Se": "8 Sc (2 at 2.69, 4 at 2.84 and 2 at 3.14 Å)"}, "lowest_mixture_of_other_formulas": [{"formula": "Sc6C3Se2", "space_group": "C2/m", "share_of_atoms": 0.786, "formation_energy_eV_per_atom": -1.18, "structure_is_from": "Alexandria"}, {"formula": "Sc2C", "space_group": "R-3m", "share_of_atoms": 0.214, "formation_energy_eV_per_atom": -0.579, "structure_is_by_analogy": true}], "energy_above_that_mixture_meV_per_atom": 24}, "notes_on_the_results": {"notes": ["Through its 4 C and 2 Se, Sc1 shares edges with 12 Sc, and corners with 10 Sc (Sc–C/Se–Sc 134 to 175°). Through its 2 C and 2 Se, Sc2 shares edges with 6 Sc, and corners with 12 Sc (Sc–C/Se–Sc 80 to 165°). Through its 3 C and 2 Se, Sc3 shares edges with 9 Sc, and corners with 11 Sc (Sc–C/Se–Sc 89 to 175°).", "The relaxed crystal is itself among the listed phases, one from Alexandria.", "Only some starts reach its moments, and DFT often gives such a metal moments that the real one lacks, so this one's may not be real."]}, "run_times": {"relaxation_and_ground_state": ["The learned potential PET-MAD, first guess at the structure, which DFT may not use (14 atoms): 11 s on 4 vCPUs (AMD EPYC).", "r²SCAN single point, 2 runs (14 atoms): 12 s (180 k-points, light settings) and 18 s (48 k-points, spin-polarised) on 4 vCPUs (AMD EPYC).", "r²SCAN single point, 11 runs: from 8 s (14 atoms, 180 k-points, spin-polarised, light settings) to 73 s (28 atoms, 240 k-points, spin-polarised) on 16 vCPUs (AMD EPYC), summing to 5.0 min.", "r²SCAN relaxation, 3 runs: from 13 s (14 atoms, 192 k-points, 5 steps) to 91 s (28 atoms, 240 k-points, spin-polarised, 4 steps) on 16 vCPUs (AMD EPYC), summing to 2.2 min.", "r²SCAN single point with band energies (28 atoms, 240 k-points, bands at 129 k-points, spin-polarised): 2.2 min on 16 vCPUs (AMD EPYC).", "Together these used 2.5 vCPU-hours."]}}